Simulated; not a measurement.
{"formula": "TiB2", "space_group": "P6/mmm", "property": "relaxed structure and ground state", "method": {"name": "optB88-vdW", "program": "VASP 6.6.1", "in_general": "The crystal is relaxed with density functional theory in VASP, a plane-wave PAW code, using optB88-vdW, a nonlocal van der Waals functional, with spin. DFT starts from a learned potential's guess (PET-MAD or PET-OMat) where that lies near the starting structure, and from the starting structure too where the guess goes far. A few collinear magnetic orders are tried wherever a moment survives, and the relaxation keeps the starting symmetry unless such an order lowers it. All this is at 0 K, for perfectly ordered crystals, without zero-point energy, spin–orbit coupling or a Hubbard U. VASP gives the energies, forces and stresses, and our own optimiser moves the atoms and the cell, with the stress corrected for the finite cutoff."}, "values": {"volume_Å3_per_atom": 8.57, "density_g_per_cm3": 4.49, "formation_energy_eV_per_atom": -1.059, "band_gap_eV": 0.0, "magnetic_order": "none"}, "structure": {"cell": {"a": 3.028, "c": 3.239}, "sites": [["Ti", "1a", 0, 0, 0], ["B", "2d", "1/3", "2/3", 0.5]], "relaxed_in": "optB88-vdW", "starting_structure": "a measured one from the Crystallography Open Database", "before_relaxation": {"space_group": "P6/mmm", "cell": {"a": 3.029, "c": 3.228}, "sites": [["Ti", "1a", 0, 0, 0], ["B", "2d", "1/3", "2/3", 0.5]]}}, "measured": ["Measured at an unlisted temperature: a = 3.029 Å and c = 3.228 Å (Möhr et al., Zeitschrift für anorganische und allgemeine Chemie, 1996; COD 2002799). The relaxed volume is 0.3% larger."], "notes_on_the_results": {"notes": ["Relaxed TiB₂: space group P6/mmm, 3 atoms in the primitive cell, 8.57 Å³ per atom, 4.49 g/cm³", "Neighbours: Ti has 12 B at 2.38 Å and 8 Ti (6 at 3.03 and 2 at 3.24 Å). B has 3 B at 1.75 Å and 6 Ti at 2.38 Å.", "Formation energy: −1.059 eV per atom, from hcp Ti (space group P6_3/mmc) and α-rhombohedral B (space group R-3m).", "Magnetism: no moments. No lower state came from starting with parallel spins.", "Band gap (optB88-vdW): none, so it is a metal. Its electrons could fill whole bands, but these overlap the next by at least 0.85 eV. The density of states at the Fermi level, averaged over about 0.1 eV, is 0.14 per eV per atom."]}, "run_times": {"this_calculation": ["VASP, optB88-vdW single point, 3 runs (3 atoms, light settings): from 15 s (1,210 k-points) to 20 s (1,210 k-points, spin-polarised) on 16 vCPUs, summing to 55 s.", "The learned potential PET-OMat, finite-difference Hessian to precondition DFT's relaxation, 2 runs (3 atoms): 8 to 13 s each on 4 vCPUs.", "VASP, optB88-vdW relaxation, 2 runs (3 atoms, 3 steps): 39 s (900 k-points) and 76 s (4,800 k-points) on 16 vCPUs.", "VASP, optB88-vdW single point with band energies (3 atoms, 2,028 k-points, bands at 1,356 k-points): 50 s on 16 vCPUs (Intel Xeon).", "Together these used 60 vCPU-minutes."]}}